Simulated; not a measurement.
{"series": "N2H4* → 2 NH2* on Ru(0001)", "what_changes": "the layer that covers the face", "about": "These values are gathered from the members' own records, and the series may have further members that aren't given here. A pair of members is compared in the methods that have both. The methods disagree on it if two put it in opposite orders, each by more than any stated margin, and it's otherwise too close to tell if one is within that margin. Signs are counted likewise. A percentage is null where the mean size is within the margin. Agreement between methods doesn't show that they're right.", "quantities": [{"quantity": "the top above the free molecule, in eV", "methods_and_checks": ["Plane-wave PAW DFT. rev-vdW-DF2 made the structures and vibrations, from starts that learned potentials proposed, and r²SCAN+rVV10, optB88-vdW and RPBE are single points on those structures. optB88-vdW is close kin to rev-vdW-DF2, so their agreement shows little. RPBE has no dispersion, so it binds large fragments too weakly, to the slab and to each other. A star marks what is adsorbed. Energies are electronic, with no zero-point energy unless they say so. PET-MAD ran with D3 dispersion. A covered cell keeps its whole layer, and no barrier to getting through that is counted. Against 15 barriers of small molecules on Ru, Rh, Ir and NiAl, derived from measurements (three are those of functionals that match molecular beams, one of them RPBE), the mean absolute error was 0.41 eV (46% of the mean size) in rev-vdW-DF2, 0.50 (55%) in r²SCAN+rVV10, 0.35 (39%) in optB88-vdW and 0.16 (18%) in RPBE. On average rev-vdW-DF2 put the 7 from the gas 0.56 eV (77%) too low, the 5 splittings on the surface 0.29 eV (31%) too low and the 3 recombinations 0.28 eV (22%) too high. In rev-vdW-DF2, 29 differences between them of over 0.2 eV (0.87 on average) were 58% off, and 86% had the right sign. So rev-vdW-DF2 missed our pass mark (0.2 eV and 25%, with differences under 50% off and 85% right in sign). RPBE met it. Trends between faces are barely tested. No measured case had a halogen, a precursor or a large ligand, or was on Mo or a silicide. That check is of clean faces. Among spectators only two values were checked, water's binding among O on Ru and CO's barrier to burning among O on Rh (with 0.44 of a layer, against the measured 0.5), and the mean absolute error was 0.18 eV (20% of the mean size) in rev-vdW-DF2, 0.33 (37%) in r²SCAN+rVV10, 0.18 (21%) in optB88-vdW and 0.27 (30%) in RPBE. These are too few for a pass."], "members": [{"member": "none", "rev-vdW-DF2": -1.43, "r²SCAN+rVV10": -1.51, "optB88-vdW": -1.41, "RPBE": -0.49}, {"member": "cymene*, 1 in the cell, or 0.6 a nm² (cymene is p-cymene, C10H14)", "note": "Its own record lists doubts.", "rev-vdW-DF2": -1.15, "r²SCAN+rVV10": -1.23, "optB88-vdW": -1.18, "RPBE": -0.19}, {"member": "(Cp)*, 2 in the cell, or 1.3 a nm² (Cp is cyclopentadienyl, C5H5)", "note": "Its own record lists doubts.", "rev-vdW-DF2": -1.14, "r²SCAN+rVV10": -1.23, "optB88-vdW": -1.13, "RPBE": -0.1}, {"member": "(EtCp)*, 2 in the cell, or 1.3 a nm² (EtCp is ethylcyclopentadienyl, C7H9)", "note": "Its own record lists doubts.", "rev-vdW-DF2": -1.13, "r²SCAN+rVV10": -1.2, "optB88-vdW": -1.15, "RPBE": -0.06}, {"member": "PhEt*, 2 in the cell, or 1.3 a nm² (PhEt is ethylbenzene, C8H10)", "note": "Its own record lists doubts.", "rev-vdW-DF2": -1.04, "r²SCAN+rVV10": -1.09, "optB88-vdW": -1.05, "RPBE": -0.05}, {"member": "chd*, 2 in the cell, or 1.3 a nm² (chd is 1,3-cyclohexadiene, C6H8)", "note": "Its own record lists doubts.", "rev-vdW-DF2": -1.04, "r²SCAN+rVV10": -0.99, "optB88-vdW": -1.11, "RPBE": -0.08}, {"member": "cod*, 2 in the cell, or 1.3 a nm² (cod is 1,5-cyclooctadiene, C8H12)", "note": "Its own record lists doubts.", "rev-vdW-DF2": -1.07, "r²SCAN+rVV10": -1.09, "optB88-vdW": -1.0, "RPBE": -0.14}, {"member": "dmbd*, 2 in the cell, or 1.3 a nm² (dmbd is 2,3-dimethylbutadiene, C6H10)", "note": "Its own record lists doubts.", "rev-vdW-DF2": -1.1, "r²SCAN+rVV10": -1.15, "optB88-vdW": -1.02, "RPBE": -0.11}, {"member": "dmpd*, 2 in the cell, or 1.3 a nm² (dmpd is 2,4-dimethylpentadienyl, C7H11)", "note": "Its own record lists doubts.", "rev-vdW-DF2": -1.13, "r²SCAN+rVV10": -1.21, "optB88-vdW": -1.14, "RPBE": -0.17}, {"member": "hfac*, 2 in the cell, or 1.3 a nm² (hfac is hexafluoroacetylacetonate, C5HO2F6)", "note": "Its own record lists doubts.", "rev-vdW-DF2": -1.88, "r²SCAN+rVV10": -1.94, "optB88-vdW": -1.93, "RPBE": -0.78}, {"member": "(Cp)*, 3 in the cell, or 1.9 a nm² (Cp is cyclopentadienyl, C5H5)", "note": "Its own record lists doubts.", "rev-vdW-DF2": -0.96, "r²SCAN+rVV10": -1.04, "optB88-vdW": -0.96, "RPBE": 0.09}, {"member": "(EtCp)*, 3 in the cell, or 1.9 a nm² (EtCp is ethylcyclopentadienyl, C7H9)", "note": "Its own record lists doubts.", "rev-vdW-DF2": -0.85, "r²SCAN+rVV10": -0.94, "optB88-vdW": -0.85, "RPBE": 0.44}, {"member": "(MeCp)*, 3 in the cell, or 1.9 a nm² (MeCp is methylcyclopentadienyl, C6H7)", "note": "Its own record lists doubts.", "rev-vdW-DF2": -0.83, "r²SCAN+rVV10": -0.87, "optB88-vdW": -0.85, "RPBE": 0.08}, {"member": "acac*, 3 in the cell, or 1.9 a nm² (acac is acetylacetonate, C5H7O2)", "note": "Its own record lists doubts.", "rev-vdW-DF2": -1.64, "r²SCAN+rVV10": -1.75, "optB88-vdW": -1.72, "RPBE": -0.53}, {"member": "chd*, 3 in the cell, or 1.9 a nm² (chd is 1,3-cyclohexadiene, C6H8)", "note": "Its own record lists doubts.", "rev-vdW-DF2": -0.99, "r²SCAN+rVV10": -0.9, "optB88-vdW": -1.08, "RPBE": 0.05}, {"member": "CH2CHCHCH2*, 2 in the cell, or 2.0 a nm²", "note": "Its own record lists doubts.", "rev-vdW-DF2": -0.81, "r²SCAN+rVV10": -0.84, "optB88-vdW": -0.87, "RPBE": 0.13}, {"member": "tmm*, 2 in the cell, or 2.0 a nm² (tmm is trimethylenemethane, C4H6)", "note": "Its own record lists doubts.", "rev-vdW-DF2": -1.04, "r²SCAN+rVV10": -1.11, "optB88-vdW": -1.05, "RPBE": 0.02}, {"member": "acac*, 4 in the cell, or 2.5 a nm² (acac is acetylacetonate, C5H7O2)", "note": "Its own record lists doubts.", "rev-vdW-DF2": -1.58, "r²SCAN+rVV10": -1.62, "optB88-vdW": -1.69, "RPBE": -0.4}, {"member": "CH2CHCH2*, 3 in the cell, or 2.9 a nm²", "note": "Its own record lists doubts.", "rev-vdW-DF2": -0.82, "r²SCAN+rVV10": -0.95, "optB88-vdW": -0.73, "RPBE": 0.49}, {"member": "PF3*, 3 in the cell, or 2.9 a nm²", "note": "Its own record lists doubts.", "rev-vdW-DF2": -1.58, "r²SCAN+rVV10": -1.63, "optB88-vdW": -1.62, "RPBE": -0.54}, {"member": "tmm*, 3 in the cell, or 2.9 a nm² (tmm is trimethylenemethane, C4H6)", "note": "Its own record lists doubts.", "rev-vdW-DF2": -0.3, "r²SCAN+rVV10": -0.45, "optB88-vdW": -0.26, "RPBE": 1.2}, {"member": "Me-amd*, 5 in the cell, or 3.1 a nm² (Me-amd is N,N'-dimethylacetamidinate, C4H9N2)", "note": "Its own record lists doubts.", "rev-vdW-DF2": -0.19, "r²SCAN+rVV10": -0.34, "optB88-vdW": -0.22, "RPBE": 1.26}, {"member": "C2H5*, 6 in the cell, or 5.9 a nm²", "note": "Its own record lists doubts.", "rev-vdW-DF2": -0.2, "r²SCAN+rVV10": -0.27, "optB88-vdW": -0.26, "RPBE": 1.01}, {"member": "CH3*, 6 in the cell, or 5.9 a nm²", "note": "Its own record lists doubts.", "rev-vdW-DF2": -0.98, "r²SCAN+rVV10": -1.04, "optB88-vdW": -1.11, "RPBE": 0.03}, {"member": "Cl*, 6 in the cell, or 5.9 a nm²", "note": "Its own record lists doubts.", "rev-vdW-DF2": -1.33, "r²SCAN+rVV10": -1.41, "optB88-vdW": -1.45, "RPBE": -0.35}, {"member": "NH*, 6 in the cell, or 5.9 a nm²", "note": "Its own record lists doubts.", "rev-vdW-DF2": -1.0, "r²SCAN+rVV10": -1.0, "optB88-vdW": -0.98, "RPBE": 0.02}, {"member": "O*, 6 in the cell, or 5.9 a nm²", "note": "Its own record lists doubts.", "rev-vdW-DF2": -1.46, "r²SCAN+rVV10": -1.48, "optB88-vdW": -1.46, "RPBE": -0.46}, {"member": "CO*, 10 in the cell, or 9.8 a nm²", "note": "Its own record lists doubts.", "rev-vdW-DF2": -1.48, "r²SCAN+rVV10": -1.59, "optB88-vdW": -1.48, "RPBE": 0.04}, {"member": "NH*, 10 in the cell, or 9.8 a nm²", "note": "Its own record lists doubts. ", "rev-vdW-DF2": -0.21, "r²SCAN+rVV10": -0.36, "optB88-vdW": -0.23, "RPBE": 1.02}, {"member": "F*, 12 in the cell, or 11.8 a nm²", "note": "Its own record lists doubts.", "rev-vdW-DF2": -1.49, "r²SCAN+rVV10": -1.51, "optB88-vdW": -1.47, "RPBE": -0.11}, {"member": "O*, 12 in the cell, or 11.8 a nm²", "note": "Its own record lists doubts. ", "rev-vdW-DF2": -0.47, "r²SCAN+rVV10": -0.64, "optB88-vdW": -0.52, "RPBE": 0.63}], "agreement": {"margin": 0.05, "all methods but RPBE": {"on_each_member's_sign": {"agree": 31, "disagree": 0}, "on_each_pair's_order": {"agree": 382, "disagree": 14, "too_close_to_tell": 69}}, "all methods": {"on_each_member's_sign": {"agree": 15, "disagree": 10, "too_close_to_tell": 6}, "on_each_pair's_order": {"agree": 346, "disagree": 39, "too_close_to_tell": 80}}, "r²SCAN+rVV10 against rev-vdW-DF2": {"on_each_member's_sign": {"agree": 31, "disagree": 0}, "on_each_pair's_order": {"agree": 405, "disagree": 0, "too_close_to_tell": 60}, "mean_difference": -0.0665, "mean_absolute_difference_as_percent_of_the_mean_size": 7.2, "mean_absolute_difference_in_changes_between_members_as_percent_of_their_mean_size": 12.6}, "optB88-vdW against rev-vdW-DF2": {"on_each_member's_sign": {"agree": 31, "disagree": 0}, "on_each_pair's_order": {"agree": 393, "disagree": 7, "too_close_to_tell": 65}, "mean_difference": -0.0213, "mean_absolute_difference_as_percent_of_the_mean_size": 4.2, "mean_absolute_difference_in_changes_between_members_as_percent_of_their_mean_size": 12.6}, "RPBE against rev-vdW-DF2": {"on_each_member's_sign": {"agree": 15, "disagree": 10, "too_close_to_tell": 6}, "on_each_pair's_order": {"agree": 375, "disagree": 18, "too_close_to_tell": 72}, "mean_difference": 1.11, "mean_absolute_difference_as_percent_of_the_mean_size": 106.0, "mean_absolute_difference_in_changes_between_members_as_percent_of_their_mean_size": 38.4}}}]}